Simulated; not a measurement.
{"film": "amorphous In–Ga–Mg oxide (In:Ga:Mg = 1:1:1)", "defect": "one added H", "series": "Added H atoms in amorphous In–Ga–Mg oxide (In:Ga:Mg = 1:1:1), from site to site", "method": "Plane-wave PAW DFT in our DFT code, at the one k-point (¼, ¼, ¼) and at the film's own fixed lattice. r²SCAN found the structures, with the middle of a smooth cutoff at 330 eV in the searches and then at 540 eV. HSE06, DD-PBE0 and HISS are single points at those structures, at 510 eV. DD-PBE0 has 1/ε∞ = 0.3 of exact exchange, by the film's calculated ε∞, and HISS is a double range-separated hybrid. An even number of electrons was relaxed without spin, and then tested for a lower magnetic state in r²SCAN, but in the hybrids only at saddles with a narrow gap. \"HSE06, relaxed\" is no single point, but has each structure converged again in HSE06. At each charge DFT relaxed starting structures about the site, and for a full shell that stayed there a learned potential proposed more. The lowest form at the site was taken, which needn't be the lowest in the cell. Where hops were searched, it then settled, step by step, into any lower minimum that it reaches with its electrons kept, either over less than 0.2 eV or, if that minimum is no hop away, by a way no higher than its lowest hop. Values are for the settled form unless they say otherwise. H was searched throughout one sphere, of radius 3.5 Å about an O, so its forms lie at different places. At +1 it's a hydroxyl. At −1 it was searched as H⁻ on metal, and separately as a hydroxyl beside two electrons that metals trap within 4.2 Å of the H, and a level takes the lower of those in each method unless it says otherwise. That second search mostly began by drawing two metals together as the O between them made way, or by making room for a lone pair on any Sn, Sb or Ge. It had no learned potential, hops or settling, so how fast its form arises is unknown, and charge 0 wasn't started from it. A formation energy has the Fermi level at the conduction edge, counts O from ½O₂ and H from ½H₂ at rest, and has Kumagai and Oba's correction for a charge's images. A level (q/q′) is the Fermi level at which those charges tie. Levels are counted from the same method's conduction edge in the perfect cell, with its atoms at rest, so a negative one is in the gap and a positive one in the band. That edge is at Γ, from a 2×2×2 mesh. Electrons that spread over more than a quarter of the atoms are the band's, and give no value. Atoms' shares and charges, lengths and harmonic wavenumbers are r²SCAN's. A free energy adds the ideal gas and three modes for each atom that comes or goes, and no other change in the film's vibrations or edges. To see whether the glass itself had relaxed, each full shell's form was undone, with any missing O put back in the best of up to 25 holes. A form one hop away wasn't, and may include such a gain. It's the end of one of the lowest few hops, and others may end lower. A metal counts as bonded to O and to H within 2.65 and 2.45 Å for In, 2.35 and 2.2 Å for Ga and 2.65 and 2.45 Å for Mg. A bond to O is broken or made if it passes that by 0.15 Å on both sides. Coordinates are in Å from the O, the vacant site, the H or the middle of two H.", "film's_making": "The film is modelled by 6 cubic and periodic cells of 154 atoms, with no surface and no hydrogen of their own. They're fully oxidised (In at +3, Ga at +3, Mg at +2), so no cation dopes them, and they have no carriers. A learned potential cooled each from a melt, at 30 K/ps from 1,900 to 700 K, at no pressure. Its cations began mixed at random, and cells so small can't show whether they would separate. r²SCAN relaxed the cells to zero pressure, though a cube keeps a shear stress, mostly of 1 to 2 GPa, and aged them: it put a vacancy (neutral, and +2) or a proton at each O, or a hydride beside each metal atom, relaxed, undid that and relaxed again, and kept forms that were over 0.04 eV lower with no O–O or metal–metal bond. A wider search can still find lower ones. A sputtered or ALD film isn't made so, and its structure may differ.", "known_errors": "A random sample of defects was repeated, across some tens of amorphous oxides of In or Sn with various other cations. At the same structures, 34 r²SCAN levels differed in VASP by 0.03 eV, and 70 formation energies by 0.05 (root mean squares; 2 and 4% of the gap). From each method's conduction edge, 136 levels lay on average 0.53 eV higher in r²SCAN than in the RPA with G₀W₀'s edge, and 0.38 higher in HSE06 (20 and 14% of G₀W₀'s gap). DD-PBE0's and HISS's differed from the RPA's by 2 and 4% of it (root mean squares), though their gaps are 19 and 23% wider. None of those was a one-electron level, or that of a hydroxyl's own search. At 16 sites in ten oxides with other cations than In, Ga and Zn, about 50% more starts were added to r²SCAN's search for a hydroxyl at −1. Fourteen kept their energy within 0.05 eV. One came out 0.09 eV higher, and one 0.74 lower, which lowers its level by about a third of r²SCAN's gap. The following tests are of the same methods in amorphous In–Ga–Zn oxides. At 34 sites r²SCAN's search was repeated with twice the effort and another seed. Of their 60 forms, 49 kept their energy within 0.05 eV. Seven came out lower, by up to 0.4 eV (about 30% of r²SCAN's gap), and four higher, by up to 0.75. Forms in five compositions were relaxed again in cells eight times as large, in r²SCAN at the lower cutoff and with no new search. Some bare vacancies then gave their electrons to the band, and fell by 0.4 to 1.5 eV (30% of r²SCAN's gap or more), so the small cell can hold forms that a film wouldn't. They were all three neutral ones whose filled level lay within 0.3 eV of the conduction edge, three of 13 from there to 0.7, and seven of nine at +1 within 0.6, but none of 13 deeper forms. With electrons kept at the defect, 39 levels moved by 0.05 eV (root mean square; 4% of that gap), and 81 formation energies by 0.06, but 20 others, in which more than five atoms move over 0.5 Å, by 0.18 (15%). Those tests were made before the hydroxyl was searched at −1. With about twice the starts its energy stayed within 0.05 eV at 17 of 24 sites, fell at six, by up to 0.3 eV (about 25% of r²SCAN's gap), and rose at one, by 0.4. A site then also starts from the whole cell's other minima, which lowered about one in eight, by a median of 0.3 eV and up to 1.2. Others may be missed by as much. In cells eight times as large, 20 forms with two electrons trapped beside one H were relaxed again too. Five of the nine whose filled level lay over r²SCAN's conduction edge or within 0.3 eV of it gave them to the band, but none of 11 deeper ones. With their electrons kept, their levels moved by 0.05 eV (root mean square; 3% of r²SCAN's gap). With the hydroxyl, 13 r²SCAN levels differed in VASP by 0.02 eV (2% of the gap), and 11 lay on average 0.57 eV over the RPA's, HSE06's 0.36 over, DD-PBE0's 0.04 under and HISS's 0.06 over (19, 12, 1 and 2% of G₀W₀'s gap). The correction for images puts its whole charge at the H, which by a model of two point charges lowers its level by about 0.02 eV.", "lab_check": "Nothing that this method gives for defects in this film has been checked against measurements. Against six measured amorphous oxides with Sn or Mg, HSE06's gaps were on average 31% too narrow, and HISS's and DD-PBE0's 12 and 15% off (root mean squares). What follows is of the same method in oxides of In, Ga and Zn alone. We found no measured thermodynamic level or formation energy of this defect in an amorphous film, so those and their trends with composition are unchecked. r²SCAN and HSE06 make H a shallow donor in crystalline ZnO, In₂O₃ and β-Ga₂O₃, as H or muonium is observed to be, while DD-PBE0 and HISS put its (+1/−1) level 0.3 eV under β-Ga₂O₃'s conduction edge. In dense amorphous InGaZnO₄ each method makes the lowest H⁺ stabler than the lowest H⁻ up to the conduction edge, in all eight cells, and in HSE06 no neutral atom was stable at any of 58 sites, as measured carriers and muons imply. A hydroxyl beside two trapped electrons, which was searched after that check, is stabler than the cell's lowest H⁺ at the edge in one of them in DD-PBE0 and HISS, and in none in r²SCAN or HSE06. With no bar set, H⁻'s filled level there (at the 50 or so sites where it stood out from the valence band) was on average 27% shallower in HSE06 than a measured state that grows with H but may be OH's, and 3 to 6% deeper in HISS and DD-PBE0. Five of hydrogen's harmonic wavenumbers in crystalline ZnO and In₂O₃ were 5.3% from measured ones in r²SCAN (root mean square, with the stretches' anharmonicity taken out), which just misses our bar of 5%. HSE06's gap of amorphous InGaZnO₄ is 21% under measured ones, and DD-PBE0's and HISS's are 8 to 9% over.", "cell": {"atoms": "In22 Ga22 Mg22 O88", "side_Å": 12.33, "film's_density_g/cm³": 5.2}, "site": "cell 2, site 125, an O that was chosen at random, apart from its cell's others", "cell's_gap_eV": {"r²SCAN": 2.02, "HSE06": 3.05, "DD-PBE0": 4.24, "HISS": 4.02, "HSE06, relaxed": 3.1}, "calculated_static_permittivity_in_the_correction": 12.0, "charges": [{"charge": "+1", "starting_structures": "56, of which 19 went to another place or bonding", "hydrogen_is": "a hydroxyl", "hydrogen": [{"nearest_O_Å": 0.983, "next_O_Å": 2.04, "between_those_O_Å": 2.99, "nearest_O's_metals": "Mg at 2.09 Å (5 O), In at 2.13 Å (5 O), In at 2.36 Å (5 O)", "Bader_charge_e": 0.6}], "from_the_chosen_site_Å": 2.36, "film's_change": {"furthest_move": "In by 0.75 Å", "move_over_0.5_Å": "1 In and 1 Mg", "bonds_broken": "1 In–O and 1 Mg–O", "bonds_made": "1 In–O and 1 Mg–O"}, "atoms_within_3.5_Å_xyz": "H 0.00 0.00 0.00; O 0.08 0.63 -0.75; O -0.33 -1.72 1.06; In -1.53 1.93 -0.26; O -2.01 0.76 1.46; In 0.63 -2.50 -0.73; Mg -0.75 0.04 -2.58; In 2.28 0.48 -1.60; O -0.81 -1.82 -2.05; O 2.37 -1.51 -1.01; O 1.05 0.48 2.84; O 2.85 1.20 0.27; O 0.09 2.95 1.12; In -2.46 -1.35 1.58; O -2.54 0.86 -1.98; In 0.75 -1.58 2.86; In -0.69 1.77 2.77; Ga 1.92 2.67 0.93", "H's_wavenumbers_cm⁻¹": [3412, 1093, 790], "formation_energy_eV": {"r²SCAN": -0.58, "HSE06": -0.42, "DD-PBE0": 0.05, "HISS": -0.1, "HSE06, relaxed": -0.39}, "of_which_the_images'_correction_in_r²SCAN_eV": 0.09, "to_add_for_a_free_energy_eV": {"for its H, against 0.05 bar of H₂": {"100 °C": 0.45}}}, {"charge": "0", "searched_without": "any start from the hydroxyl beside trapped electrons, which with one electron may be a form too, and the lowest", "starting_structures": "2, of which 2 gave electrons to the conduction band", "no_form": "r²SCAN found none here, and the hybrids weren't tried."}, {"charge": "−1", "searched_as": "H⁻ on metal", "starting_structures": "45, of which 8 went to another place or bonding and 6 gave electrons to the conduction band", "hydrogen_is": "H on metal", "hydrogen": [{"nearest_O_Å": 2.245, "its_metals": "In at 1.83 Å (5 O), In at 2.02 Å (5 O)", "Bader_charge_e": -0.46}], "from_the_chosen_site_Å": 2.23, "film's_change": {"furthest_move": "O by 0.36 Å"}, "atoms_within_3.5_Å_xyz": "H 0.00 0.00 0.00; In -1.15 -0.03 -1.42; In -0.98 0.17 1.76; O 1.41 0.27 1.73; O -2.44 -0.14 0.27; Ga 2.35 -0.94 0.66; O 0.60 0.27 -2.54; O 1.42 -2.41 0.03; O -1.05 -2.43 -1.11; O -0.64 2.22 1.76; Mg 1.63 2.16 1.09; Ga -0.47 -2.81 0.63; O -0.56 -1.87 2.23; O 1.22 2.82 -0.78; O 3.18 0.07 -0.64; O -1.52 2.32 -1.92", "H's_wavenumbers_cm⁻¹": [1577, 1062, 525], "highest_filled_Kohn–Sham_level_with_over_8%_on_H,_where_near_or_over_the_valence_edge_eV": {"r²SCAN": -1.07, "HSE06": -1.87, "DD-PBE0": -2.98, "HISS": -2.62, "HSE06, relaxed": -1.93}, "formation_energy_eV": {"r²SCAN": 1.24, "HSE06": 1.1, "DD-PBE0": 0.6, "HISS": 0.76, "HSE06, relaxed": 1.06}, "of_which_the_images'_correction_in_r²SCAN_eV": 0.13, "a_lower_form_one_hop_away": {"hop": "H moves among the metals", "barrier_in_r²SCAN_eV": 1.04, "formation_energy_eV": {"r²SCAN": 1.06, "HSE06": 0.9, "DD-PBE0": 0.37, "HISS": 0.46, "HSE06, relaxed": 0.85}}, "to_add_for_a_free_energy_eV": {"for its H, against 0.05 bar of H₂": {"100 °C": 0.31, "250 °C": 0.43}}}, {"charge": "−1", "searched_as": "a hydroxyl beside two trapped electrons", "starting_structures": "99, of which 41 gave electrons to the conduction band, 14 went to another place or bonding and 7 trapped their charge elsewhere in the film. The structure given was relaxed from a minimum of another search in this cell", "hydrogen_is": "a hydroxyl", "hydrogen": [{"nearest_O_Å": 0.978, "next_O_Å": 2.08, "between_those_O_Å": 3.0, "nearest_O's_metals": "Mg at 2.07 Å (5 O), In at 2.25 Å (4 O), In at 2.36 Å (6 O)", "Bader_charge_e": 0.58}], "trapped_electrons": {"of_the_highest_filled_level": "In with 5 O has 23% (and gains 0.71 e), In with 4 O has 12% (and gains 0.33 e)", "closest_of_those_metals": "In–In at 2.82 Å, against 3.12 in the perfect film"}, "from_the_chosen_site_Å": 2.45, "film's_change": {"furthest_move": "O by 0.94 Å", "move_over_0.5_Å": "3 O, 2 In and 1 Mg", "bonds_broken": "3 In–O", "bonds_made": "2 In–O and 2 Mg–O"}, "atoms_within_3.5_Å_xyz": "H 0.00 0.00 0.00; O -0.02 0.63 -0.74; O -0.51 -1.73 1.04; In -1.92 1.58 0.01; In 0.50 -2.49 -0.76; Mg -0.83 0.02 -2.55; In 2.19 0.62 -1.57; O 2.19 -1.48 -1.17; O -0.97 -1.88 -2.07; O 2.85 0.92 0.40; O 1.04 0.42 2.82; In -0.69 1.81 2.53; In 0.60 -1.60 2.83; O -3.06 0.40 1.27; Ga 2.06 2.57 0.87; O -2.69 0.68 -1.98; In -2.70 -1.59 1.50", "H's_wavenumbers_cm⁻¹": [3496, 1037, 738], "trapped_electrons'_Kohn–Sham_level_eV": {"r²SCAN": -0.19, "HSE06": -0.72, "DD-PBE0": -1.71, "HISS": -1.17, "HSE06, relaxed": -0.9}, "formation_energy_eV": {"r²SCAN": 0.86, "HSE06": 0.66, "DD-PBE0": 0.21, "HISS": 0.49, "HSE06, relaxed": 0.62}, "of_which_the_images'_correction_in_r²SCAN_eV": 0.12, "relaxed_at_+1,_in_r²SCAN_at_the_lower_cutoff": {"over_the_form_given_at_+1_eV": 0.0, "film's_furthest_atom_from_its_first_place_Å": 0.75}}], "level_(+1/−1)_from_the_conduction_edge_eV": {"r²SCAN": 0.72, "HSE06": 0.54, "DD-PBE0": 0.08, "HISS": 0.29, "HSE06, relaxed": 0.5}, "that_level_with_each_form_at_−1_eV": {"searched as H⁻ on metal": {"r²SCAN": 0.91, "HSE06": 0.76, "DD-PBE0": 0.27, "HISS": 0.43, "HSE06, relaxed": 0.72}, "searched as a hydroxyl beside two trapped electrons": {"r²SCAN": 0.72, "HSE06": 0.54, "DD-PBE0": 0.08, "HISS": 0.29, "HSE06, relaxed": 0.5}}, "that_level_with_the_lower_forms_one_hop_away_eV": {"r²SCAN": 0.72, "HSE06": 0.54, "DD-PBE0": 0.08, "HISS": 0.28, "HSE06, relaxed": 0.5}, "stable_charge_at_the_conduction_edge,_before_any_hop": {"r²SCAN": "+1", "HSE06": "+1", "DD-PBE0": "+1", "HISS": "+1", "HSE06, relaxed": "+1"}, "those_methods_agree_on_it": true, "notes": ["In the second form at −1, in r²SCAN, the highest filled level lies over the conduction edge or within 0.3 eV of it, so in a larger cell the band may take its electrons."], "note_on_the_runs": "A run of rough relaxations has up to four, with the time of all and the steps of the longest.", "run_times": ["rough r²SCAN relaxations of a search, in our DFT code, 60 runs (154 to 155 atoms): 49 to 2,638 s each on 4 vCPUs (AMD EPYC, Intel Xeon).", "relaxations with a learned potential, and not DFT, 2 runs (155 atoms): 7 s each on one shared H100.", "r²SCAN relaxation and single point, in our DFT code, 4 runs (154 to 155 atoms): 124 to 287 s each on 8 vCPUs (AMD EPYC, Intel Xeon).", "single points in HSE06, DD-PBE0, HISS, with the search for lower states, in our DFT code, 4 runs (154 to 155 atoms): 38 to 45 s each on one H100.", "HSE06 relaxation and single point, in our DFT code, 4 runs (154 to 155 atoms): 21 to 25 s each on one H100.", "r²SCAN force constants by finite differences, in our DFT code, 3 runs (155 atoms): 249 to 293 s each on 8 vCPUs (AMD EPYC, Intel Xeon).", "the molecule H₂ in each method, in our DFT code (2 atoms): 104 s on 8 vCPUs (AMD EPYC).", "single points in r²SCAN, HSE06, DD-PBE0, HISS, with the search for lower states, in our DFT code (154 atoms): 100 s on one H100.", "single points in HSE06, with the search for lower states, in our DFT code (154 atoms): 32 s on one H100."]}